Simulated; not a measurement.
{"formula": "Zr3PSe3", "space_group": "P2_1/m", "property": "optical response and colour of a metal", "method": {"name": "r²SCAN", "program": "dft", "known_error": "In our tests on 21 metals, its reflectance near 633 nm missed the measured one by 4 percentage points in the median, but by 19 to 28 in copper, TiN and AuAl₂, and in an earlier test by 38 in VN."}, "notes": ["The spectrum is that of independent particles, without local fields or spin–orbit coupling. The free electrons' damping isn't calculated, but taken as 0.1 eV. The transitions between bands are smeared by 0.1 eV, and their lifetimes, which would smooth peaks and dips, are left out.", "A reflectance is a flat surface's at normal incidence, and the colour is that of its mirror reflection in daylight. They and ε are means over polarisations. The film is free-standing and has that mean ε, and the sunlight is AM1.5G. The sphere is far smaller than the wavelength, and a value for a range is a mean over photon energy.", "The lowest plasmon is taken as the first energy at which ε₁ rises through zero with an ε₂ under 2, or under 5 if that zero is sharp. The strongest peak of energy loss can lie far higher. Over 8 eV ε₁ often grazes zero, so the plasmon can be many eV wide, and another zero could have counted. Its energy hasn't been tested against measurement."], "caution": "The crystal's structure or ground state is in some doubt; see the notes after the results.", "values": {"unscreened_plasma_energy_of_free_electrons_eV": 2.96, "least_unscreened_plasma_energy_over_polarisations_eV": 1.18, "polarisation_of_plasmon_and_onset": "in the direction in which the crystal conducts best", "lowest_plasmon_eV": 18.91, "interband_onset_eV": null, "reflectance_percent": {"450 nm": 36, "550 nm": 38, "633 nm": 41, "650 nm": 42}, "permittivity_at_633_nm": {"ε1": 4.7, "ε2": 11}, "interband_ε2": {"0.5 eV": 19, "0.75 eV": 17, "1 eV": 18, "1.25 eV": 15, "1.5 eV": 12, "2 eV": 11, "3 eV": 6.8, "5 eV": 9.5}, "colour_CIELAB": {"L*": 68, "a*": 0, "b*": 3, "C*": 3}, "sunlight_absorbed_by_an_opaque_piece_percent": 56, "daylight_through_a_10_nm_film_percent": 38, "width_of_hyperbolic_range_eV": 0.32, "absorption_of_a_small_sphere_in_water_um2_per_um3": {"400 to 700 nm": 19, "700 to 1350 nm": 7.8}, "mean_interband_ε2_from_800_to_2500_nm": 16}, "structure": {"cell": {"a": 7.681, "b": 3.811, "c": 10.665, "beta": 90.27}, "sites": [["Zr", "2e", 0.1044, 0.25, 0.1204], ["Zr", "2e", 0.1208, 0.25, 0.6362], ["Zr", "2e", 0.6594, 0.25, 0.1282], ["P", "2e", 0.1201, 0.25, 0.8768], ["Se", "2e", 0.137, 0.25, 0.3769], ["Se", "2e", 0.6186, 0.25, 0.87], ["Se", "2e", 0.6336, 0.25, 0.3765]], "relaxed_in": "r²SCAN", "starting_structure": "a calculated one from the Alexandria database"}, "ground_state": {"method": "r²SCAN", "program": "dft", "energy_above_hull_meV_per_atom": 37, "magnetic_order": "none"}, "notes_on_the_results": {"notes": ["The free electrons' plasma energy is 2.96 eV (4.0 along b, 3.0 along c and 1.2 along a). The plasmon is given for light polarised in the direction in which the crystal conducts best. That polarisation's ε₁ first rises through zero at 1.38 eV, but with an ε₂ of 11 that is too damped to count as a plasmon. The lowest zero that is sharp, or has little loss, is the plasmon at 18.91 eV.", "Up to 8 eV, the mean ε₂ of the transitions between bands has a local peak of 9.5 at 5.0 eV. For light polarised in the direction in which the crystal conducts best, the ε₂ of the transitions between bands is already over 1 at 0.3 eV, the lowest energy that is looked at, so no onset is given. A clear window, in which it stays under 1 just above the plasmon, is looked for only where the plasmon lies under 5 eV.", "At 633 nm, by axis, ε is −1.4 + 8.3i at 23° from c, 3.9 + 8.8i along b and 12 + 16i at 24° from a. Depending on the polarisation, the reflectance runs from 34 to 45%, a contrast of 10 points by the unrounded values.", "Between 0.5 and 5 eV, a small sphere of it in water absorbs with its most prominent peak at 3.04 eV, where its cross-section for each volume is 25 μm² per μm³ and ε is 2.1 + 6.8i for the polarisation that absorbs most. By 5 eV that cross-section has risen further, to 39. The sphere's plasmon needs ε₁ near −3.5 and a small ε₂.", "From 0.36 eV to 0.68 eV the crystal is hyperbolic: ε₁ is negative for one polarisation and positive for another, and in both larger in size than ε₂. The loss matters least at 0.55 eV, where ε is −38 + 21i along b and 18 + 10i at 6° from a. Its lower end is set by the positive ε₁, and just beyond it ε is 15 + 15i at 11° from a. Its upper end is set by the negative ε₁, and just beyond it ε is −17 + 18i along b.", "The remaining notes are on the crystal's structure and ground state.", "The crystal lies 37 meV per atom above another structure of this formula, one built by analogy with a form of Hf₃PSe₃, in space group I4_132."]}, "run_times": {"this_property": ["r²SCAN single point with independent-particle optics (14 atoms, 192 k-points, 96-point k-mesh for the optics, 208 bands, k·p interpolation between the k-points): 54 s on 16 vCPUs (AMD EPYC)."]}}